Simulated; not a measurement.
{"material": "ZrSSe (S–Zr–Se from the bottom) on ZrS₂, antiparallel", "series": ["One layer on ZrS₂, antiparallel, on a common lattice: the upper layer changes", "ZrSSe (S–Zr–Se from the bottom) on one layer, antiparallel, on a common lattice: the lower layer changes"], "method": "Plane-wave PAW DFT in VASP, with static nuclei and a dipole correction, for a free-standing stack. It's relaxed in r²SCAN+rVV10 at 380 eV and 12×12 k-points, and again in each of rev-vdW-DF2, optB86b-vdW and LDA, on that method's own lattice. The layers are strained to one lattice, at which their tensions cancel, so there is no moiré. HSE06-D3(BJ) gives single points on the r²SCAN+rVV10 structures, at 350 eV and 9×9 k-points. The RPA is a single point on PBEsol's orbitals at the r²SCAN+rVV10 structures, at 350 eV and 6×6 k-points in a cell 20 Å high, extrapolated from a response of up to 150 eV, without its long-wave term. Levels are generalised Kohn–Sham ones, on the mesh and the lines of symmetry, or for HSE06 on its mesh and at the main method's edges and valleys. Spin–orbit coupling is left out unless it's named, and starts with spin were tried in r²SCAN+rVV10. Each layer's type of structure is assumed, and it may never have been made in that form. The whole upper layer is shifted along the cell's long diagonal, and at each shift only its mean place in the plane is held. Each stacking keeps its symmetry, which in the hollows is threefold. Barriers and stresses are read from a Fourier series through those energies and slopes. Real bilayers switch by moving their walls, so the barrier gives no coercive field. The FFT grids are set by hand, so that compared runs share them, and VASP warns wherever one is under its accurate size.", "definitions": "In the eclipsed stacking the facing anions lie over each other, and the hollow ones are a third and two thirds of the cell's long diagonal from it. A stacking's letters are its planes' sites from the bottom, with capitals for the anions and a space between layers. Two layers are parallel if the sites run the same way from the first plane of each to its second. The binding energy is against the layers alone on the same lattice, per area of one interface, and a spacing is between the facing planes of atoms. The potential's step is the electrostatic potential in the vacuum above less that below, and so is positive where the dipole points up. An electron's vacuum level is that much higher below than above. The polarisation is the dipole per area, which is ε₀ times the step. The moved electrons are those that cross the middle of a gap as the layers are put together.", "known_errors": ["Against measurements, r²SCAN+rVV10's mean absolute error, as a share of their mean, is 16% for the steps of BN's and four dichalcogenides' parallel stacks of 2 to 6 layers (chiefly Wang et al., arXiv:2108.07659, and Cao et al., arXiv:2407.20303; 14 values, mostly too low; 18% in changes between like cases, with 13 of 16 the right way; mark met); 2.8% for a BN bilayer's steps up to 1.7 GPa (arXiv:2609.30491; 5 values, mostly too high; 13% in changes between like cases, with 10 of 10 the right way; mark met); 6% for the splittings at K between the layers of WSe₂ (2 values; 36% in changes between like cases, with 1 of 1 the right way; mark met); 7% for bilayers' shear modes (10 values, mostly too low; 29% in changes between like cases, with 4 of 4 the right way; mark met); 6% for their breathing modes (7 values, mostly too low; 48% in changes between like cases, with 5 of 5 the right way; mark met); 51% for a shear wall's width in WS₂ (Weston et al., arXiv:1911.12664, who don't define it; 1 value, too high; mark missed); 0.3% for hexagonal layers' lattice constants, against their bulk crystals' (11 values, mostly too high; 2.2% in changes between like cases, with 53 of 53 the right way; mark met); 1.6% for the distances between layers' middles, against their bulk crystals' (13 values, mostly too high; 3.4% in changes between like cases, with 67 of 67 the right way; mark met). The marks are our own, and were set beforehand.", "Barriers and binding energies weren't checked against measurements. In an early sample of these bilayers, the bridge's energy differs from the RPA's by 6% (40 cases, and 30% at worst) in r²SCAN+rVV10, and by 77% (40 cases, mostly above, and 124% at worst) in HSE06-D3(BJ). Neither the RPA nor HSE06-D3(BJ) has its own spacings, on which that energy depends steeply.", "The LDA has no long-range dispersion. Its binding energies in an early sample of bilayers differ from r²SCAN+rVV10's by 34% (144 cases, mostly below, and 50% at worst).", "In an early sample, Quantum ESPRESSO differs from VASP by 7% (47 cases, mostly below, and at worst −9.9 against +1.9 mV) in the step, and 11% (56 cases, mostly below, and 18% at worst) in the bridge's energy. Each such percentage is the sum of the differences' sizes over the sum of the values'. A later case can differ by more than the sample's worst.", "A Janus layer's own step differs between the codes through Quantum ESPRESSO's potentials, which were made for PBE. In one MoSSe layer its step is 11% under VASP's with PseudoDojo's and 5% over with SG15's, while harder potentials move VASP's by under 2%.", "Band edges and gaps weren't checked against measurements. These methods' gaps, HSE06's included, are usually under a free layer's quasiparticle gap."], "layers_from_the_bottom": [{"layer": "ZrS₂", "structure": "octahedral (T)", "r²SCAN+rVV10": {"own_lattice_constant_A": 3.677, "strain_percent": 0.74, "size_of_its_own_step_V": 0.0}}, {"layer": "ZrSSe (S–Zr–Se from the bottom)", "structure": "octahedral (T)", "r²SCAN+rVV10": {"own_lattice_constant_A": 3.733, "strain_percent": -0.78, "size_of_its_own_step_V": 0.057}}], "symmetry": "The two hollow stackings aren't related by symmetry, so they can differ in energy, and their dipoles needn't be opposite.", "lattice_constant_A": {"r²SCAN+rVV10": 3.704, "rev-vdW-DF2": 3.685, "optB86b-vdW": 3.68, "LDA": 3.631}, "binding_energy_in_the_lower_hollow_meV_per_A2": {"r²SCAN+rVV10": 15.96, "LDA": 10.83}, "stackings": {"first hollow": {"sites": "AbC AcB", "spacing_A": {"r²SCAN+rVV10": 3.069, "rev-vdW-DF2": 2.989, "optB86b-vdW": 2.997, "LDA": 2.861}, "potential's_step_mV": {"r²SCAN+rVV10": -29.5, "rev-vdW-DF2": 18.5, "optB86b-vdW": 25.4, "LDA": 12.5, "HSE06-D3(BJ)": -31.7}, "upward_force_left_on_the_upper_layer_eV_per_A_per_cell": {"HSE06-D3(BJ)": -0.112}, "electrons_moved_up_1e12_per_cm2": {"r²SCAN+rVV10": [-0.72]}, "shear_mode_of_rigid_layers_per_cm": {"r²SCAN+rVV10": 15.4, "rev-vdW-DF2": 15.3, "optB86b-vdW": 15.3, "LDA": 14.5}, "breathing_mode_of_rigid_layers_per_cm": {"r²SCAN+rVV10": 36.1, "rev-vdW-DF2": 37.4, "optB86b-vdW": 37.0, "LDA": 38.8}, "gap_eV": {"r²SCAN+rVV10": 0.912, "rev-vdW-DF2": 0.502, "optB86b-vdW": 0.499, "LDA": 0.346, "HSE06": 1.317}, "valence_and_conduction_edges_against_the_vacuum_above_eV": {"r²SCAN+rVV10": [-6.194, -5.283], "rev-vdW-DF2": [-5.947, -5.445], "optB86b-vdW": [-5.9, -5.402], "LDA": [-5.876, -5.53], "HSE06": [-6.41, -5.093]}, "their_places": {"r²SCAN+rVV10": ["Γ, with 0% and 100% on the layers from the bottom", "M, with 92% and 8% on the layers from the bottom"], "rev-vdW-DF2 with spin–orbit coupling": ["Γ, with 0% and 100% on the layers from the bottom", "M, with 87% and 13% on the layers from the bottom"], "HSE06": ["Γ, with 0% and 100% on the layers from the bottom", "M, with 83% and 17% on the layers from the bottom"]}}, "second hollow": {"sites": "AbC BaC", "energy_over_the_first_hollow_meV_per_cell": {"r²SCAN+rVV10": -0.81, "rev-vdW-DF2": -1.14, "optB86b-vdW": -1.08, "LDA": -1.88, "HSE06-D3(BJ)": -0.84, "RPA@PBEsol": 1.26}, "spacing_A": {"r²SCAN+rVV10": 3.067, "rev-vdW-DF2": 2.986, "optB86b-vdW": 2.993, "LDA": 2.854}, "potential's_step_mV": {"r²SCAN+rVV10": -68.1, "rev-vdW-DF2": -49.5, "optB86b-vdW": -42.6, "LDA": -88.7, "HSE06-D3(BJ)": -53.7}, "upward_force_left_on_the_upper_layer_eV_per_A_per_cell": {"HSE06-D3(BJ)": -0.112}, "electrons_moved_up_1e12_per_cm2": {"r²SCAN+rVV10": [0.31]}, "shear_mode_of_rigid_layers_per_cm": {"r²SCAN+rVV10": 15.5, "rev-vdW-DF2": 15.6, "optB86b-vdW": 15.6, "LDA": 15.0}, "breathing_mode_of_rigid_layers_per_cm": {"r²SCAN+rVV10": 36.3, "rev-vdW-DF2": 37.7, "optB86b-vdW": 37.3, "LDA": 39.6}, "gap_eV": {"r²SCAN+rVV10": 0.883, "rev-vdW-DF2": 0.449, "optB86b-vdW": 0.445, "LDA": 0.274, "HSE06": 1.305}, "valence_and_conduction_edges_against_the_vacuum_above_eV": {"r²SCAN+rVV10": [-6.199, -5.316], "rev-vdW-DF2": [-5.953, -5.504], "optB86b-vdW": [-5.906, -5.461], "LDA": [-5.886, -5.612], "HSE06": [-6.413, -5.108]}, "their_places": {"r²SCAN+rVV10": ["Γ, with 0% and 100% on the layers from the bottom", "M, with 98% and 2% on the layers from the bottom"], "rev-vdW-DF2 with spin–orbit coupling": ["Γ, with 0% and 100% on the layers from the bottom", "M, with 99% and 1% on the layers from the bottom"], "HSE06": ["Γ, with 0% and 100% on the layers from the bottom", "M, with 94% and 6% on the layers from the bottom"]}}, "bridge": {"sites": "midway between the hollows", "energy_over_the_first_hollow_meV_per_cell": {"r²SCAN+rVV10": 11.65, "LDA": 9.18, "HSE06-D3(BJ)": 18.71, "RPA@PBEsol": 12.05}, "spacing_A": {"r²SCAN+rVV10": 3.149, "LDA": 2.934}, "potential's_step_mV": {"r²SCAN+rVV10": -48.9, "LDA": -38.4, "HSE06-D3(BJ)": -42.9}, "upward_force_left_on_the_upper_layer_eV_per_A_per_cell": {"HSE06-D3(BJ)": -0.107}}, "eclipsed": {"sites": "AbC CbA", "energy_over_the_first_hollow_meV_per_cell": {"r²SCAN+rVV10": 62.01, "optB86b-vdW": 59.96, "LDA": 44.03, "HSE06-D3(BJ)": 99.41}, "spacing_A": {"r²SCAN+rVV10": 3.56, "rev-vdW-DF2": 3.444, "optB86b-vdW": 3.448, "LDA": 3.296}, "potential's_step_mV": {"r²SCAN+rVV10": -53.3, "rev-vdW-DF2": -22.6, "optB86b-vdW": -16.0, "LDA": -49.1, "HSE06-D3(BJ)": -46.6}, "upward_force_left_on_the_upper_layer_eV_per_A_per_cell": {"HSE06-D3(BJ)": -0.094}}}, "sliding_between_the_hollows": {"change_in_the_step_from_the_first_to_the_second_mV": {"r²SCAN+rVV10": -38.5, "rev-vdW-DF2": -68.0, "optB86b-vdW": -68.0, "LDA": -101.2, "HSE06-D3(BJ)": -22.0}, "half_the_change_in_polarisation_pC_per_m": {"r²SCAN+rVV10": 0.171, "rev-vdW-DF2": 0.301, "optB86b-vdW": 0.301, "LDA": 0.448, "HSE06-D3(BJ)": 0.097}, "methods_agree_on_that_change's_sign": "yes", "methods_agree_on_the_lower_hollow": "no", "barrier_from_the_lower_hollow_meV_per_cell": {"r²SCAN+rVV10": 12.47, "LDA": 11.09}, "barrier_from_the_lower_hollow_meV_per_A2": {"r²SCAN+rVV10": 1.049, "LDA": 0.971}, "barrier_from_the_higher_hollow_meV_per_cell": {"r²SCAN+rVV10": 11.65, "LDA": 9.21}, "largest_shear_stress_out_of_the_lower_hollow_MPa": {"r²SCAN+rVV10": 243.0, "optB86b-vdW": 244.0, "LDA": 226.0}}, "r²SCAN+rVV10_along_the_long_diagonal": {"shift_from_the_eclipsed_stacking_A": [0.0, 1.069, 2.139, 2.673, 3.208, 3.742, 4.277, 5.346], "energy_meV_per_cell": [62.01, 37.14, 0.0, 6.67, 11.65, 6.09, -0.81, 36.94], "spacing_A": [3.56, 3.342, 3.069, 3.112, 3.149, 3.111, 3.067, 3.341], "potential's_step_mV": [-53.3, -44.3, -29.5, -34.4, -48.9, -63.5, -68.1, -56.9]}, "r²SCAN+rVV10_structure_in_the_second_hollow": {"cell_A": [[3.2078, -1.852, 0.0], [3.2078, 1.852, 0.0], [0.0, 0.0, 24.0]], "fractional_positions": {"S": "0.0000 0.0000 0.3133; 0.6667 0.6667 0.4325; 0.3333 0.3333 0.5602", "Zr": "0.3333 0.3333 0.3729; 0.0000 0.0000 0.6187", "Se": "0.6667 0.6667 0.6867"}}, "run_times": ["r²SCAN+rVV10 relaxation in VASP, 15 runs (3 to 6 atoms): 49 to 513 s each on 8 vCPUs (AMD EPYC, Intel Xeon).", "r²SCAN+rVV10 relaxation in VASP, 6 runs (6 atoms): 296 to 477 s each on 16 vCPUs (AMD EPYC).", "r²SCAN+rVV10 single point and bands in VASP, 2 runs (6 atoms): 153 to 174 s each on 16 vCPUs (AMD EPYC, Intel Xeon).", "r²SCAN+rVV10 single points in VASP, 3 runs (6 atoms): 192 to 579 s each on 8 vCPUs (AMD EPYC).", "rev-vdW-DF2 relaxation in VASP, 18 runs (3 to 6 atoms): 29 to 358 s each on 8 vCPUs (AMD EPYC, Intel Xeon).", "rev-vdW-DF2 single point and bands in VASP, 2 runs (6 atoms): 97 to 105 s each on 8 vCPUs (AMD EPYC).", "rev-vdW-DF2 single point and bands with spin–orbit coupling in VASP, 2 runs (6 atoms): 419 to 474 s each on 16 vCPUs (AMD EPYC).", "rev-vdW-DF2 single points in VASP, 2 runs (6 atoms): 276 to 295 s each on 8 vCPUs (AMD EPYC, Intel Xeon).", "optB86b-vdW relaxation in VASP, 18 runs (3 to 6 atoms): 23 to 430 s each on 8 vCPUs (AMD EPYC, Intel Xeon).", "optB86b-vdW single point and bands in VASP, 2 runs (6 atoms): 70 to 187 s each on 8 vCPUs (AMD EPYC).", "optB86b-vdW single points in VASP, 2 runs (6 atoms): 218 to 224 s each on 8 vCPUs (Intel Xeon).", "LDA relaxation in VASP, 18 runs (3 to 6 atoms): 13 to 500 s each on 8 vCPUs (AMD EPYC, Intel Xeon).", "LDA single point and bands in VASP, 2 runs (6 atoms): 244 to 245 s each on 8 vCPUs (AMD EPYC).", "LDA single points in VASP, 2 runs (6 atoms): 292 to 317 s each on 8 vCPUs (AMD EPYC).", "HSE06-D3(BJ) single point in VASP, 4 runs (6 atoms): 835 to 1,801 s each on 32 vCPUs (AMD EPYC).", "r²SCAN+rVV10 single points with spin in VASP, 2 runs (6 atoms): 445 to 447 s each on 8 vCPUs (AMD EPYC, Intel Xeon).", "r²SCAN+rVV10 single points of the layers, together and alone, in VASP, 2 runs (6 atoms): 174 to 204 s each on 8 vCPUs (AMD EPYC).", "RPA single point on PBEsol's orbitals in VASP, 3 runs (6 atoms): 2,409 to 5,146 s each on 32 vCPUs (AMD EPYC, Intel Xeon)."]}